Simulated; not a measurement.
{"formula": "LiAlTe2", "space_group": "I-42d", "property": "point defect", "of": {"defect": "Ni on Li's site"}, "method": {"name": "r²SCAN+rVV10 supercell at one k-point, searched from several starting structures in PBEsol, corrected for its size, and set against HSE06's band edges", "program": "VASP 6.6.1, with our DFT code for the band edges and the permittivity, and pydefect 0.10.1 for the correction", "known_error": "Twenty-nine levels of Ti to Cu, nearly all in tetrahedral semiconductors, were 0.2 eV from measured ones on average, but both in gaps of over 3.5 eV were 0.8 too high; formation energies were 0.5 eV off for Schottky and Frenkel pairs, nearly all in halides, and a like calculation of neutral oxygen vacancies was 0.8 eV off."}, "notes": ["Charges from +3 to −1 were calculated, in a supercell of 48 atoms whose images lie 11.6 Å apart. There, at one mean-value k-point, away from Γ, VASP relaxed 23 defect structures with PBEsol, and then, with r²SCAN+rVV10, the best at each charge that the defect held. A relaxation stops, often at its first step in the second functional, once it is predicted to gain under 4 meV more in the first or 8 meV in the second, and that gain is counted. One that runs out of steps may have up to 50 meV left. The size correction (after Kumagai and Oba) uses a static permittivity of 7.4 to 8.0 by axis.", "The remaining notes are on the crystal's structure and ground state.", "The gap in r²SCAN+rVV10 is typically 20 to 30% too narrow, by our tests.", "With spin–orbit coupling a gap in r²SCAN+rVV10 is usually too narrow, so it needn't be nearer the real one than the gap without."], "caution": "Some of these results are doubtful; see the notes after them.", "values": {"host_band_gap_eV": 3.08, "stable_charges": [1, 0, -1], "further_charges_may_be_stable": true, "transition_levels": [{"charges": "+1/0", "above_valence_band_eV": 0.91, "below_conduction_band_eV": 2.17}, {"charges": "0/-1", "above_valence_band_eV": 2.3, "below_conduction_band_eV": 0.78}], "formation_energy_with_fermi_level_at_valence_band_top_eV": {"+2": 0.34, "+1": -0.02, "0": 0.89, "-1": 3.2}, "formation_energy_with_fermi_level_in_mid_gap_eV": 0.89, "growth_for_these_energies": {"favours_the_defect": "most", "chemical_potentials_from_elements_at_0_K_eV": {"Ni": -0.33, "Li": -1.89}, "in_equilibrium_with": ["solid Al₂Te₃ from the Materials Project", "solid NiAl from the Materials Project", "solid NiTe₂ from the Materials Project"]}, "unpaired_electrons": {"+1": 2, "0": 1, "-1": 0}, "capture_of_a_carrier": {"charge_before": 1, "captures": "electron", "zero_phonon_line_eV": 2.17, "relaxation_energy_eV": 0.22, "mean_phonon_energy_meV": 30, "huang_rhys_factor": 7.3, "classical_barrier_to_nonradiative_capture_eV": 4.37, "emission_peak_if_radiative_eV": 1.95, "emission_width_at_300_K_eV": 0.26}}, "structure": {"cell": {"a": 6.35, "c": 11.766}, "sites": [["Li", "4a", 0, 0, 0], ["Al", "4b", 0, 0, 0.5], ["Te", "8d", 0.2669, 0.25, 0.125]], "relaxed_in": "r²SCAN+rVV10", "starting_structure": "a measured one from the Crystallography Open Database"}, "ground_state": {"method": "r²SCAN+rVV10", "program": "our DFT code", "energy_above_hull_meV_per_atom": 0, "magnetic_order": "none"}, "notes_on_the_results": {"notes": ["Aligned by the mean electrostatic potential, HSE06's valence-band top lies 0.28 eV below r²SCAN+rVV10's, and its conduction-band bottom 0.15 eV above r²SCAN+rVV10's, whose gap is 2.66 eV with the supercell's settings. These values leave out spin–orbit coupling, which narrows the ground state's gap by 0.22 eV. Unless it is said below, a deep level stays put while those edges move, so its depth changes by that edge's shift.", "At a charge of +1, with two unpaired electrons and 80% of the atoms' spin on one Ni, it has 4 Te at 2.59 to 2.65 Å, where Li had 4 Te at 2.75 Å. At a charge of 0, with one unpaired electron and 92% of the atoms' spin on one Ni, it has 4 Te at 2.60 Å, where Li had 4 Te at 2.75 Å. At a charge of −1, it has 4 Te at 2.50 Å, where Li had 4 Te at 2.75 Å.", "At a charge of +1 the defect can capture an electron from the conduction-band bottom, which frees 2.17 eV. The atoms then move, by 2.7 amu^½ Å in mass-weighted distance, and give 0.22 eV to phonons, so the emission peaks at 1.95 eV. Of that relaxation, 0.08 eV is the correction for the cell's size, mostly for the ions' polarisation beyond it. The motion and its forces are only those within the cell. By the forces that set off that motion, the phonons' mean energy is 30 meV, and so the Huang–Rhys factor is 7.3. That makes the band 0.19 eV wide at half its height in the cold, and 0.26 eV at 300 K. The two states' parabolas cross 4.4 eV up, which is the classical barrier to capture without light. Any error in HSE06's gap passes into these energies. Stiff modes rule the phonons' mean energy, so the Huang–Rhys factor is a lower bound. This isn't the light of a transition within Ni's own d or f shells, which wasn't calculated. In our tests in GaN, this method's emission peaks were 0.15 to 0.9 eV too low.", "Where Ni has a partly filled d or f shell, its levels are less sure, since r²SCAN misplaces such a shell. At a charge of +3 a state with four unpaired electrons lay lowest in PBEsol, but had some of its charge in a band. So the one that was kept, with no unpaired electrons, may be an excited state, and that charge more stable than it seems.", "With the Fermi level at the valence-band top, the formation energy is 1.40 eV at a charge of +3. By these runs that charge is never stable, and in a larger cell the defect may not keep it.", "With the Fermi level less than 0.02 eV above the valence-band top its energy is below zero, so it would form until it had pushed the Fermi level back.", "Only the nearest neighbours are listed, so longer bonds may be left out. HSE06 often makes so wide a gap too narrow, by a few tenths of an eV or, in the widest, by over 2 eV, so levels may lie further from one edge or both than is given, and one just inside the true gap may be missed. The edges' error also passes into the formation energies of charged states, and of those with a shallow or localised carrier."]}, "run_times": {"this_property": ["Our DFT code, r²SCAN single point, 2 runs (8 atoms): 8 s (36 k-points) and 10 s (200 k-points) on 4 vCPUs (AMD EPYC).", "Our DFT code, r²SCAN single point with band energies, 2 runs (8 atoms, 36 k-points): 7 s (bands at 10 k-points) and 14 s (bands at 49 k-points) on 4 vCPUs (AMD EPYC).", "Our DFT code, HSE06 single point with band energies (8 atoms, 75 k-points, bands at 4 k-points): 49 s on 16 vCPUs (AMD EPYC).", "Our DFT code, r²SCAN single point with band energies (8 atoms, 75 k-points, bands at 4 k-points): 7 s on 4 vCPUs (AMD EPYC).", "Our DFT code, r²SCAN DFPT Γ-point phonons, permittivity and Born charges with their ground state (8 atoms, 75 k-points, further k-points of its own for the field's response): 36 s on 16 vCPUs (AMD EPYC).", "pydefect, finite-size charge corrections, 27 runs: 2 to 3 s each on 4 vCPUs (AMD EPYC), summing to 75 s.", "Its runs, timed or not, include those on the perfect crystal, and any on an element, but not those behind its hull of competing phases."]}}